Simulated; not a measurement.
{"formula": "NaSr2PuO6", "space_group": "P2_1/c", "property": "lattice thermal conductivity", "of": {"temperature_K": 300}, "method": {"name": "the phonons' Boltzmann equation with three-phonon, four-phonon and isotope scattering but none by spins, and wave-like tunnelling between branches, on forces from r²SCAN", "program": "The DFT code, phono3py 4.13 and FourPhonon 1.3, with our own scripts for the force constants", "known_error": "In our test of r²SCAN near 300 K on 44 crystals that are bonded in three dimensions, it lay typically 13% above single crystals' measured values and 50% above polycrystals', and one in ten was off by a factor of 2. None of those was a metal or a magnet, or held hydrogen."}, "notes": ["The crystal is taken as perfectly ordered, and any mixing of its elements on one kind of site, as in a solid solution, would usually lower the conductivity, and greatly if their masses differ widely.", "The conductivity is a mean over directions, for the perfect lattice as it is at 0 K, whether or not that survives to this temperature.", "The force constants were fitted to the forces in 70 randomly displaced supercells, with Born charges found by perturbation theory with PBEsol+U, on the crystal as relaxed in that, with a U of 4 eV on Pu.", "The forces are those of the ferromagnetic state that was calculated, at 0 K. Heat that the spins carry is left out, and so is their scattering of phonons. That scattering would lower the lattice's part, above all where the spins are disordered. In our test at 300 K, MnF₂, MnO and MnTe, and NiO and Fe₂O₃ with a U, came out at 0.7 to 1.4 times their measured conductivities, but Cr₂O₃ at 3.4 times.", "The strongest bonds set the cubic forces' share, which says little of a loosely held atom.", "The carriers' medians are weighted by the heat that each mode carries, and that of the free path needn't be the product of the other two. These medians follow whichever modes still carry the heat, so more scattering can raise them.", "Branches are counted from the lowest at each wavevector.", "The phonons' mesh has 315 wavevectors, and a listed mode's share of the heat is that of all its equivalent wavevectors together. The modes nearest Γ also stand for the longer waves that the mesh misses, so their shares, and those of the lowest frequencies, depend on the mesh.", "Tunnelling between branches is in the conductivity, and is left out of the shares of the heat and of the medians.", "The heat capacity and the diffusivity too are the vibrations' alone.", "Pu is taken as one isotope, and the defects that radioactive decay leaves in a real crystal, which lower its conductivity, are left out.", "Wavevectors q are in the reciprocal axes of the conventional cell.", "The vibrations are calculated without spin–orbit coupling, which can shift them with such heavy atoms.", "We haven't tested the vibrations of any compound of Np, Pu, Am or Cm against measurement.", "The remaining notes are on the crystal's structure and ground state.", "A partly filled 5f shell has several states in r²SCAN, and a calculation can end in one that is up to 0.1 eV per atom above the lowest, with another gap and another ranking of the magnetic orders.", "r²SCAN puts the filled 5f levels of plutonium too high and the empty ones too low, so the real gap may be much wider than r²SCAN's, as it was by 1.5 to 2 eV in our tests of three dioxides.", "With spin–orbit coupling a gap in r²SCAN is usually too narrow, so it needn't be nearer the real one than the gap without.", "r²SCAN can choose the wrong magnetic order, or give one to a crystal that really has none."], "caution": "The crystal's structure or ground state is in some doubt; see the notes after the results.", "values": {"conductivity_W_per_m_K": 2.3, "conductivity_by_axis_W_per_m_K": {"a": 2.4, "b": 2.1, "c": 2.2}, "isotopically_pure_conductivity_W_per_m_K": 2.3, "conductivity_in_100_nm_grains_W_per_m_K": 1.8, "conductivity_by_axis_within_one_100_nm_grain_W_per_m_K": {"a": 1.9, "b": 1.7, "c": 1.8}, "frequency_below_which_heat_is_carried_in_100_nm_grains_cm-1": {"50%": 54, "90%": 347}, "percent_of_heat_by_the_lowest_three_branches_in_100_nm_grains": 65, "lattice_thermal_diffusivity_mm2_per_s": 0.97, "isochoric_heat_capacity_MJ_per_m3_K": 2.34, "heat_carriers": {"median_free_path_nm": 18, "median_speed_km_per_s": 2.4, "median_lifetime_ps": 8.0, "percent_of_heat_capacity_that_carries_half_the_heat": 0.83}, "frequency_below_which_heat_is_carried_cm-1": {"50%": 47, "90%": 163}, "percent_of_heat_by_frequency_cm-1": {"0 to 50": 53, "50 to 100": 32, "100 to 150": 5, "150 to 200": 1, "200 to 250": 1, "250 to 300": 1, "300 to 350": 1, "350 to 400": 1, "400 to 450": 0, "450 to 500": 2, "over 500": 4}, "percent_of_heat_by_branch": {"1": 21, "2": 26, "3": 25, "4": 7, "5": 2, "6": 2, "7 to 60": 17}, "modes_that_carry_the_most_heat": [{"branch": 3, "at": "q = (1/9, 0, 0)", "equivalent_wavevectors": 2, "frequency_cm-1": 35, "speed_km_per_s": 4.3, "lifetime_ps": 22, "percent_of_heat": 3.1}, {"branch": 3, "at": "q = (0, 1/7, 0)", "equivalent_wavevectors": 2, "frequency_cm-1": 35, "speed_km_per_s": 4.2, "lifetime_ps": 20, "percent_of_heat": 3.1}, {"branch": 3, "at": "q = (1/9, 0, −1/5)", "equivalent_wavevectors": 2, "frequency_cm-1": 33, "speed_km_per_s": 4.4, "lifetime_ps": 20, "percent_of_heat": 2.9}, {"branch": 3, "at": "q = (1/9, 1/7, 0)", "equivalent_wavevectors": 4, "frequency_cm-1": 46, "speed_km_per_s": 3.8, "lifetime_ps": 12, "percent_of_heat": 2.5}, {"branch": 3, "at": "q = (1/9, 1/7, −1/5)", "equivalent_wavevectors": 4, "frequency_cm-1": 47, "speed_km_per_s": 4.1, "lifetime_ps": 10, "percent_of_heat": 2.4}, {"branch": 2, "at": "q = (0, 0, 1/5)", "equivalent_wavevectors": 2, "frequency_cm-1": 22, "speed_km_per_s": 2.7, "lifetime_ps": 39, "percent_of_heat": 2.4}, {"branch": 2, "at": "q = (1/9, 1/7, −1/5)", "equivalent_wavevectors": 4, "frequency_cm-1": 27, "speed_km_per_s": 2.5, "lifetime_ps": 24, "percent_of_heat": 2.1}, {"branch": 3, "at": "q = (0, 1/7, 1/5)", "equivalent_wavevectors": 4, "frequency_cm-1": 50, "speed_km_per_s": 4.0, "lifetime_ps": 8.9, "percent_of_heat": 2.0}], "heat_capacity_weighted_anharmonic_linewidth_percent_of_frequency": 3.4, "cubic_forces_at_classical_thermal_displacements_percent_of_harmonic": 14, "four_phonon_percent_of_heat_carrying_phonons_scattering": 11, "tunnelling_percent_of_conductivity": 11}, "structure": {"cell": {"a": 5.857, "b": 6.051, "c": 10.084, "beta": 124.8}, "sites": [["Na", "2a", 0, 0, 0], ["Sr", "4e", 0.2324, 0.0535, 0.7463], ["Pu", "2d", 0.5, 0, 0.5], ["O", "4e", 0.1791, 0.1816, 0.4561], ["O", "4e", 0.2629, 0.7283, 0.4402], ["O", "4e", 0.3713, 0.0409, 0.2714]], "relaxed_in": "r²SCAN", "starting_structure": "a calculated one from the Alexandria database"}, "ground_state": {"method": "r²SCAN", "program": "dft", "energy_above_hull_meV_per_atom": 0, "magnetic_order": "ferromagnetic", "kind_of_order_is_decided_in_this_method": false}, "notes_on_the_results": {"notes": ["The conductivity would be 12% higher without four-phonon scattering, and unchanged in the relaxation-time approximation.", "Our own correction for the longest sound waves, which phono3py's mesh samples poorly, gives 14% of the conductivity.", "The grains' walls are taken to scatter every phonon. The conductivity in grains includes 0.26 W/(m K) of tunnelling, which was calculated again with the walls' scattering added to the modes' widths. The values by axis within one grain include tunnelling.", "Tunnelling isn't calculated again for the mean values without four-phonon scattering and with one isotope of each element, but is held at 0.26 W/(m K).", "By the fitted force constants, the lowest optical mode at Γ is 63 cm⁻¹, with 49% of its kinetic energy on Pu, 35% on Sr and 16% on O; and the lowest mode of the waves that double the cell, at q = (0, 0, 1/2), is 47 cm⁻¹, moving the atoms mostly along a, with 48% of its kinetic energy on Pu, 32% on Sr and 18% on O. A mode can be low because its atoms are heavy, so these shares needn't show which atom is held most loosely.", "A separate calculation of its harmonic spectrum, by frozen waves, found no imaginary mode at its own wavevectors.", "The remaining notes are on the crystal's structure and ground state.", "The ground state's moments on plutonium are the spins alone, without the orbital moments that spin–orbit coupling brings. The real moments on plutonium, and their order, may be quite different, or they may vanish.", "The magnetic order is undecided, since the lowest states are too close to rank with confidence.", "The gap depends on the order: in r²SCAN and on the same k-points, another state, with opposed spins and no net moment, has a gap that is 0.08 eV wider."]}, "run_times": {"this_property": ["Drawing of randomly displaced supercells: 2 s on 4 vCPUs (AMD EPYC).", "r²SCAN single point, 74 runs (spin-polarised): from 51 s (60 atoms, 4 k-points) to 9.2 min (100 atoms, 6 k-points) on 16 vCPUs, summing to 3.3 h.", "PBEsol+U single point, 4 runs (20 atoms, spin-polarised): from 32 s (24 k-points, light settings) to 46 s (36 k-points) on 4 vCPUs (Intel Xeon), summing to 2.6 min.", "PBEsol+U single point (20 atoms, 140 k-points, spin-polarised): 67 s on 16 vCPUs (Intel Xeon).", "PBEsol+U search for the lowest filling of the orbitals, 2 runs (20 atoms, 8 k-points, spin-polarised, light settings): 16 s to 2.8 min each on 4 vCPUs (Intel Xeon).", "PBEsol+U relaxation (20 atoms, 36 k-points, spin-polarised, 8 steps): 1.7 min on 16 vCPUs (Intel Xeon).", "PBEsol+U single point with band energies, 3 runs (20 atoms, 140 k-points, spin-polarised): from 21 s (bands at 22 k-points) to 64 s (bands at 97 k-points) on 16 vCPUs, summing to 2.1 min.", "PBEsol+U DFPT permittivity and Born charges with their ground state (20 atoms, 60 k-points, 96-point k-mesh for the field's response in a reduced basis, spin-polarised): 5.5 min on 16 vCPUs (Intel Xeon).", "phono3py and FourPhonon, phonon Boltzmann transport with three-phonon scattering and randomly sampled four-phonon processes, after a fit of force constants to given forces (20 atoms, 315 three-phonon q-points): 6.3 min on 16 vCPUs (AMD EPYC).", "Together these used 57 vCPU-hours."]}}